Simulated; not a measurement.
{"material": "amorphous Al₇₂Si₂₈ oxide", "nominal_atomic_percent": {"Al": 27.27, "O": 62.12, "Si": 10.61}, "how_its_cells_were_made": "The learned potential PET-MAD-S 1.6 cooled 6 melts of about 102 atoms (starting temperature 3600 to 4300 K) at 78 to 94 K/ps, with its pressure corrected to DFT's, to 45% of their starting temperature, and then to 300 K in a few ps. VASP, in r²SCAN+rVV10 without spin, then relaxed each glass's atoms and volume at 0 K. Springs kept the hot anions from pairing. So fast a quench leaves more disorder than a real glass has, and the composition may really crystallise or unmix.", "cells": 6, "density": {"method": "The volume that VASP's r²SCAN+rVV10 gave after the learned potential's quench.", "known_error": "It was 4% from the measured density (root mean square) in 45 oxide glasses and dense films.", "g_per_cm3": 2.94}, "thermal_conductivity": {"method": "Calculated by the harmonic theory of Allen and Feldman, in r²SCAN+rVV10 without spin, by our plane-wave PAW DFT code. That relaxed each cell's atoms again at its volume, to 0.003 eV/Å, and found its force constants by perturbation theory, at 500 eV and Γ. They were interpolated to 4×4×4 wavevectors, with the long-ranged forces of the Born charges. A mode's diffusivity sums its couplings to the others by the heat flux, and we gave that sum's delta function a Gaussian's standard deviation of 1.5 to 1.6 meV, which is four spacings of the lower half of the modes. The modes have Bose–Einstein statistics, and the structure is frozen at every temperature. Anharmonicity, the long free paths of sound waves, any electrons' heat and a film's interfaces are left out.", "known_error": "It usually reads low, and it failed its check on films. For about 55 bulk oxide glasses at room temperature, it gave a median 0.8 of the measured value, and 0.65 to 1.1 for eight in ten. About a quarter of those were measured as diffusivities, which we multiplied by our own heat capacities. For 19 oxide and nitride films the median was 0.8 too, but that range was 0.5 to 1.6, and it predicted the changes between one laboratory's films no better than assuming none. In–Zn and In–Ga–Zn oxides read 0.45 to 0.75, and no oxide of Hf or Zr could be checked. Other temperatures are nearly unchecked, and the cold values can be much lower still, as Si₃N₄'s was at 100 K.", "numerical_tests": "In tests on three to fourteen oxide cells each, other k-points, a higher cutoff or HSE06 moved the value at 300 K by under 2%. Twice the atoms moved Al₂O₃'s by 2%, and SiO₂'s by −1 ± 8%. VASP's force constants, with our own sum, agreed within 3% in two cells.", "at_300_k_w_per_m_k": 1.28, "its_standard_error_over_the_cells": 0.03, "by_cell_at_300_k_w_per_m_k": {"1": 1.27, "2": 1.19, "3": 1.21, "4": 1.24, "5": 1.36, "6": 1.39}, "thermal_diffusivity_at_300_k_mm2_per_s": 0.562, "by_temperature_w_per_m_k": {"100 K": 0.509, "150 K": 0.788, "200 K": 1.0, "250 K": 1.16, "300 K": 1.28, "400 K": 1.43, "500 K": 1.52, "600 K": 1.58}}, "minimum_thermal_conductivity": {"method": "Cahill and Pohl's formula, for comparison, with the speeds of sound from Voigt's averages of VASP's r²SCAN+rVV10 elastic constants. For those a learned potential proposed how the ions follow a strain.", "known_error": "For about 75 oxides and nitrides, the value at 300 K was a median 1.0 times the measured one, and 0.7 to 1.6 for eight in ten. Such cells' Young's moduli average about a fifth under the measured ones, so the speeds are probably a tenth low.", "longitudinal_and_transverse_speeds_km_per_s": [7.36, 4.16], "at_300_k_w_per_m_k": 1.3, "at_high_temperature_w_per_m_k": 1.7}, "thermodynamics": {"method": "Our harmonic sums over the same r²SCAN+rVV10 modes of our DFT code, at constant volume.", "known_error": "They weren't checked against measurements. They leave out anharmonicity, expansion, the glass transition and the configurational entropy.", "heat_capacity_j_per_g_k": {"100 K": 0.232, "150 K": 0.4, "200 K": 0.548, "250 K": 0.671, "300 K": 0.77, "400 K": 0.912, "500 K": 1.0, "600 K": 1.06}, "vibrational_entropy_at_300_k_j_per_k_and_mole_of_atoms": 13.3, "zero_point_energy_mev_per_atom": 95.3}, "vibrations": {"method": "Our sums over the same harmonic r²SCAN+rVV10 modes and Allen–Feldman diffusivities of our DFT code, with the cells pooled. A participation ratio is 1 where all atoms share a mode's energy equally.", "known_error": "They weren't checked against measurements. In four cells of various glasses, VASP's wavenumbers agreed within about 5 cm⁻¹ (root mean square). So small a cell describes the lowest band poorly, and overstates a localised mode's participation ratio.", "columns": ["per cent of the modes", "their mean diffusivity in mm²/s", "per cent of the conductivity at 300 K", "their mean participation ratio at Γ", "per cent of the infrared intensity at Γ, by the Born charges of every cell"], "by_wavenumber_per_cm": {"0 to 100": [3.0, 1.135, 9.6, 0.35, 0.4], "100 to 200": [11.0, 0.753, 22.5, 0.48, 1.4], "200 to 300": [13.5, 0.651, 22.2, 0.48, 3.4], "300 to 400": [14.3, 0.552, 17.9, 0.48, 7.5], "400 to 500": [11.8, 0.483, 11.2, 0.47, 12.2], "500 to 600": [10.4, 0.423, 7.2, 0.42, 10.7], "600 to 700": [9.7, 0.358, 4.7, 0.37, 14.5], "700 to 800": [8.0, 0.282, 2.4, 0.3, 13.7], "800 to 900": [6.0, 0.243, 1.2, 0.18, 13.0], "900 to 1000": [5.4, 0.164, 0.6, 0.13, 7.4], "1000 to 1100": [4.2, 0.157, 0.3, 0.09, 8.9], "1100 to 1200": [2.4, 0.204, 0.2, 0.06, 6.1], "1200 to 1300": [0.3, 0.096, 0.0, 0.02, 1.0]}}, "dielectric_response": {"method": "Perturbation theory in r²SCAN+rVV10 by our DFT code, on a shifted 2×2×2 mesh, with the ions' part from the harmonic modes at Γ. One soft mode can dominate that part in a cell, so these are medians over every cell.", "known_error": "These weren't themselves checked against measurements. In 356 oxide cells both constants were a median 2% above those of a method in VASP, whose static constant erred by about 25% against measured oxides. That one was 1.6 to 1.8 times too high for five of nine films with much La or Zr, and only 0.4 to 0.6 of the four highest measured constants, those of Nb₂O₅, SrTa₂O₆, LaLuO₃ and a bismuth borate.", "electronic_dielectric_constant": 2.64, "static_dielectric_constant": 7.24, "mean_born_charges_e": {"Al": 2.75, "O": -1.76, "Si": 3.22}}, "run_times": ["r²SCAN+rVV10 relaxation, perturbation theory with a field and Allen–Feldman sums in our DFT code, 6 runs (100 to 103 atoms): 363 to 409 s each on 16 vCPUs (AMD EPYC)."]}